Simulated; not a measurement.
{"formula": "Rb2CaH4", "space_group": "I4/mmm", "property": "band gap", "method": {"name": "HSE06, without phonons or spin–orbit coupling, but for the values that name the coupling", "program": "dft"}, "notes": ["Coordinates of k are in the reciprocal axes of the conventional cell."], "values": {"band_gap_eV": 4.42, "gap_type": "direct", "valence_top_at": "zone-boundary point k = (0.5, 0, 0.5)", "conduction_bottom_at": "zone-boundary point k = (0.5, 0, 0.5)", "least_direct_gap_eV": 4.42, "band_gap_with_spin_orbit_eV": 4.42}, "structure": {"cell": {"a": 4.481, "c": 14.778}, "sites": [["Rb", "4e", 0, 0, 0.3524], ["Ca", "2a", 0, 0, 0], ["H", "4c", 0, 0.5, 0], ["H", "4e", 0, 0, 0.1558]], "relaxed_in": "r²SCAN", "starting_structure": "a measured one, of the deuterated compound, from the Crystallography Open Database"}, "ground_state": {"method": "r²SCAN", "program": "dft", "energy_above_hull_meV_per_atom": 4, "band_gap_eV": 3.77, "magnetic_order": "none"}, "notes_on_the_results": {"notes": ["The valence bands are as high at a point near k = (0.44, 0, 0), to within 0.01 eV.", "Spin–orbit coupling doesn't change the gap in r²SCAN on this structure, and so is taken not to change HSE06's."], "on_the_method": {"known_error": "In our tests on crystals other than halides to which it gave 4 to 6 eV, HSE06 missed 14 measured band gaps by 0.4 eV on average, nearly always too narrow, and 28 edges of absorption by as much, either way."}}, "run_times": {"this_property": ["HSE06 single point with band energies (7 atoms, 75 k-points, bands at 5 k-points): 12 s on 16 vCPUs (AMD EPYC).", "r²SCAN+SOC single point with band energies (7 atoms, 75 k-points, with a search for the band edges over many further k-points): 6 s on 16 vCPUs (AMD EPYC).", "Together these used 4.8 vCPU-minutes.", "Of these, the runs added for a study of the band edges with spin–orbit coupling (methods run: r²SCAN+SOC) used 96 vCPU-seconds.", "A calculation may also rest on runs that weren't added for it."]}}